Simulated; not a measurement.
{"formula": "AgNiCo3O8", "space_group": "C2/m", "property": "phonon spectrum", "method": {"name": "harmonic phonons by finite displacements in r²SCAN+U", "program": "Our DFT code for the forces and phonopy 4.13 for the interpolation, with our own scripts for the force constants and sums", "known_error": "In our tests of r²SCAN, 11 of 136 crystals with a measured structure had an imaginary mode, and in 7 crystals whose lowest mode was at 20i to 73i cm⁻¹, VASP's lay within 9 cm⁻¹ of it."}, "notes": ["The force constants are from frozen waves at 6 distinct wavevectors, on a superlattice that is at least 11 Å across.", "The electrons are smeared by 0.15 eV, which weakens any anomaly that comes from the Fermi surface.", "The zone's boundary is listed only where a wave doubles the cell.", "r²SCAN can invent an imaginary mode in a magnetic metal: in our test it gave a stable ferromagnet (hcp Co) a large one, in two programs.", "The k-points can move a metal's low modes far: in our tests a denser mesh raised one by half in one metal, and made a large imaginary one real in another.", "The spectrum is that of this magnetic state, and weak moments that the real metal lacks could hide an instability.", "The dispersion's lines are in the reciprocal axes of the conventional cell, and run from Γ up to the wave that doubles the primitive cell. A point with * is interpolated, which is least sure for the lowest branches, and can make a real mode imaginary.", "A negative frequency is an imaginary one.", "Wavevectors q are in the reciprocal axes of the conventional cell.", "The remaining notes are on the crystal's structure and ground state.", "In our tests on oxides, the gap in r²SCAN with a U missed measured ones by 0.5 eV on average, and was about as often too wide as too narrow.", "r²SCAN+U can choose the wrong magnetic order, or give one to a crystal that really has none.", "With a U, an order of the d orbitals can distort a crystal far more than it really does."], "caution": "Some of these results are doubtful; see the notes after them.", "values": {"has_imaginary_modes": true, "most_imaginary_frequency_cm-1": -110, "most_imaginary_at": "q = (1/2, 1/2, 0)", "highest_frequency_cm-1": 653, "optical_frequencies_at_gamma_cm-1": [81, 143, 209, 224, 235, 270, 281, 288, 297, 338, 379, 399, 408, 430, 432, 439, 446, 454, 462, 487, 501, 530, 533, 549, 549, 563, 571, 575, 580, 588, 590, 592, 594, 599, 612, 627], "frequencies_at_zone_boundary_cm-1": {"q = (1/2, 1/2, 0)": [-110, 83, 127, 128, 153, 173, 174, 207, 218, 241, 272, 289, 315, 347, 364, 406, 450, 456, 468, 489, 494, 500, 503, 506, 512, 527, 530, 539, 542, 552, 563, 564, 572, 573, 589, 596, 601, 627, 638], "q = (0, 0, 1/2)": [25, 51, 77, 89, 123, 194, 221, 230, 260, 278, 287, 294, 393, 397, 405, 422, 427, 435, 444, 460, 461, 492, 492, 513, 517, 517, 530, 547, 547, 551, 565, 579, 591, 591, 591, 592, 601, 617, 627], "q = (1, 0, 1/2)": [65, 105, 119, 128, 171, 180, 200, 212, 225, 266, 272, 307, 317, 345, 369, 440, 452, 477, 482, 492, 495, 502, 505, 510, 523, 524, 526, 532, 552, 554, 554, 562, 569, 573, 579, 599, 605, 619, 653], "q = (1, 0, 0)": [68, 102, 110, 118, 160, 206, 207, 207, 225, 256, 282, 307, 312, 348, 360, 397, 448, 452, 481, 492, 502, 507, 518, 518, 522, 526, 527, 543, 547, 557, 560, 564, 572, 572, 578, 603, 609, 623, 652], "q = (1/2, 1/2, 1/2)": [73, 87, 107, 160, 163, 167, 199, 220, 221, 231, 285, 287, 317, 357, 368, 400, 457, 458, 465, 479, 499, 504, 507, 511, 516, 524, 539, 549, 553, 558, 560, 570, 571, 574, 588, 590, 603, 626, 630]}, "dispersion_cm-1": {"(ζ, 0, 0)": {"ζ = 0": [0, 0, 0, 81, 143, 209, 224, 235, 270, 281, 288, 297, 338, 379, 399, 408, 430, 432, 439, 446, 454, 462, 487, 501, 530, 533, 549, 549, 563, 571, 575, 580, 588, 590, 592, 594, 599, 612, 627], "ζ = 1/2*": [33, 66, 72, 141, 148, 187, 217, 222, 247, 254, 293, 293, 358, 362, 380, 386, 424, 451, 455, 471, 471, 489, 494, 512, 524, 532, 543, 549, 564, 565, 570, 576, 578, 579, 588, 599, 604, 615, 638], "ζ = 1": [68, 102, 110, 118, 160, 206, 207, 207, 225, 256, 282, 307, 312, 348, 360, 397, 448, 452, 481, 492, 502, 507, 518, 518, 522, 526, 527, 543, 547, 557, 560, 564, 572, 572, 578, 603, 609, 623, 652]}, "(0, ζ, 0)": {"ζ = 0": [0, 0, 0, 81, 143, 209, 224, 235, 270, 281, 288, 297, 338, 379, 399, 408, 430, 432, 439, 446, 454, 462, 487, 501, 530, 533, 549, 549, 563, 571, 575, 580, 588, 590, 592, 594, 599, 612, 627], "ζ = 1/2*": [-109, 83, 122, 123, 156, 168, 179, 222, 225, 243, 254, 285, 317, 348, 369, 411, 449, 454, 473, 478, 484, 487, 511, 516, 517, 524, 524, 533, 550, 556, 561, 566, 572, 582, 591, 600, 604, 619, 633], "ζ = 1": [68, 102, 110, 118, 160, 206, 207, 207, 225, 256, 282, 307, 312, 348, 360, 397, 448, 452, 481, 492, 502, 507, 518, 518, 522, 526, 527, 543, 547, 557, 560, 564, 572, 572, 578, 603, 609, 623, 652]}, "(0, 0, ζ)": {"ζ = 0": [0, 0, 0, 81, 143, 209, 224, 235, 270, 281, 288, 297, 338, 379, 399, 408, 430, 432, 439, 446, 454, 462, 487, 501, 530, 533, 549, 549, 563, 571, 575, 580, 588, 590, 592, 594, 599, 612, 627], "ζ = 1/4*": [18, 34, 60, 80, 134, 202, 222, 232, 265, 280, 287, 295, 364, 398, 400, 411, 429, 434, 442, 454, 457, 467, 490, 503, 525, 532, 545, 549, 557, 561, 565, 579, 589, 590, 592, 593, 602, 614, 627], "ζ = 1/2": [25, 51, 77, 89, 123, 194, 221, 230, 260, 278, 287, 294, 393, 397, 405, 422, 427, 435, 444, 460, 461, 492, 492, 513, 517, 517, 530, 547, 547, 551, 565, 579, 591, 591, 591, 592, 601, 617, 627]}}, "density_of_states": {"bin_width_cm-1": 40, "percent_of_modes": [1, 3, 4, 4, 4, 6, 5, 4, 3, 4, 3, 9, 13, 13, 16, 7, 0], "percent_imaginary": 0.6}, "mean_frequency_cm-1": null, "zero_point_energy_meV_per_atom": null, "vibrational_entropy_J_per_K_mol_atoms": null, "isochoric_heat_capacity_J_per_K_mol_atoms": null}, "structure": {"cell": {"a": 9.817, "b": 5.621, "c": 5.834, "beta": 112.4}, "sites": [["Ag", "2a", 0, 0, 0], ["Ni", "2d", 0, 0.5, 0.5], ["Co", "2c", 0, 0, 0.5], ["Co", "4f", 0.25, 0.25, 0.5], ["O", "4i", 0.207, 0, 0.6735], ["O", "4i", 0.2951, 0, 0.3291], ["O", "8j", 0.0451, 0.2398, 0.3141]], "relaxed_in": "r²SCAN+U (U = 2.4 eV on Ni and 2.3 eV on Co)", "starting_structure": "a calculated one, made by putting other elements into a structure from the Materials Project or the Crystallography Open Database and relaxing it with the learned potential PET-OMat"}, "ground_state": {"method": "r²SCAN+U", "program": "our DFT code", "energy_above_hull_meV_per_atom": 108, "magnetic_order": "antiferromagnetic"}, "notes_on_the_results": {"notes": ["The imaginary modes weren't calculated again with more k-points, although too few can make one where the bands are steep.", "There are imaginary modes at 1 of the 6 wavevectors that were calculated. The lowest calculated mode is 110i cm⁻¹ at q = (1/2, 1/2, 0). It has 52% of its kinetic energy on O, 25% on Co and 23% on Ag. O moves furthest. So the crystal, as calculated, would distort at 0 K, unless zero-point motion prevents it. Heat can make such a structure stable, which harmonic phonons can't show.", "The sums over the modes don't count as values, since they need every mode to be real. With every imaginary mode, which is 0.6% of all, taken as a real one of the same size, the sums over the zone give a mean frequency of 411 cm⁻¹, a zero-point energy of 76.5 meV per atom, and at 298 K an entropy of 15.7 and a heat capacity of 17.7 J/(K·mol of atoms).", "It's calculated as a metal, without LO–TO splitting, so if the real crystal has a gap, the top of each band of modes may be too low.", "The forces are those of its calculated antiferromagnetic order at 0 K.", "Its d or f orbitals are ordered, and how its modes split depends on which of their states the search found.", "The remaining notes are on the crystal's structure and ground state.", "The crystal's relaxation began in space group R-3m with 13 atoms in the primitive cell, and didn't keep that symmetry."]}, "run_times": {"this_property": ["Our DFT code, r²SCAN+U single point, 114 runs (spin-polarised): from 87 s (26 atoms, 192 k-points) to 6.1 min (52 atoms, 96 k-points) on 16 vCPUs, summing to 6.8 h.", "phonopy, phonon spectrum and thermal properties from given force constants (13 atoms): 3 s on 4 vCPUs (AMD EPYC).", "phonopy, phonon density of states from given force constants (13 atoms): 2 s on 4 vCPUs (AMD EPYC).", "phonopy, phonon dispersion from given force constants (13 atoms): 2 s on 4 vCPUs (AMD EPYC).", "Together these used 109 vCPU-hours."]}}